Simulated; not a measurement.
{"formula": "ScZrSi2", "space_group": "Amm2", "property": "relaxed structure and formation energy", "method": {"name": "r²SCAN", "program": "dft", "known_error": "On alloys and other crystals with few anions or none in our tests, it missed measured formation enthalpies by 0.05 eV per atom and volumes by 1.5% on average. Its competing phases and elements may have used any of our builds. Put on one zero, their energies agreed within 0.13 meV per atom in nine of ten, but about one magnetic run in fifty ended in another state."}, "notes": ["A learned potential took the relaxation's first steps, and DFT finished it. No distortion of lower symmetry was looked for, except any that an order of spins or orbitals brings, so the crystal may be unstable against one.", "The hull is built from a list of measured and predicted phases of these elements, in the same method. Most of those were relaxed by a learned potential and then loosely by DFT, which in a few left the potential's cell as it was.", "In our tests the cohesive energies of 22 transition metals missed by 0.4 eV per atom on average, and a compound carries its elements' errors in proportion.", "The states at the Fermi level are averaged over about 0.1 eV.", "A label such as Si1 counts that element's sites, in the structure's order.", "The formation energy is relative to hcp Sc (ferromagnetic in r²SCAN, unlike the real metal; the moments lower that metal by about 40 meV per Sc atom), ω-Zr (lower in r²SCAN than its usual form) and diamond Si.", "Our list of phases has no other structure of this formula, so none was compared."], "structure": {"cell": {"a": 3.724, "b": 3.858, "c": 9.92}, "sites": [["Sc", "2a", 0, 0, 0], ["Zr", "2b", 0.5, 0, 0.2826], ["Si", "2a", 0, 0, 0.7237], ["Si", "2b", 0.5, 0, 0.5626]], "relaxed_in": "r²SCAN", "before_relaxation": {"source": "a calculated one from the Open Quantum Materials Database", "space_group": "Amm2", "cell": {"a": 3.73, "b": 3.862, "c": 9.917}, "sites": [["Sc", "2a", 0, 0, 0], ["Zr", "2b", 0.5, 0, 0.2823], ["Si", "2a", 0, 0, 0.724], ["Si", "2b", 0.5, 0, 0.5615]]}}, "values": {"formation_energy_eV_per_atom": -0.914, "energy_above_hull_meV_per_atom": 11, "cohesive_energy_eV_per_atom": 5.68, "band_gap_eV": 0.0, "states_at_fermi_level_per_eV_per_atom": 0.38, "unenhanced_sommerfeld_coefficient_mJ_per_K2_per_mol_of_atoms": 0.9, "density_g_per_cm3": 4.48, "volume_Å3_per_atom": 17.81, "magnetic_order": "none", "dimensions_of_bonding": 3, "is_polar": true, "nearest_neighbours_Å": {"Si–Si": 2.45, "Sc–Si": 2.74, "Zr–Si": 2.74}, "neighbours": {"Sc": "7 Si (1 at 2.74, 4 at 2.75 and 2 at 2.94 Å) and 6 Zr (2 at 3.37 and 4 at 3.44 Å)", "Zr": "7 Si (4 at 2.74, 1 at 2.78 and 2 at 2.91 Å), 6 Sc (2 at 3.37 and 4 at 3.44 Å) and 2 Zr at 3.72 Å", "Si1": "2 Si at 2.45 Å (99° apart), 3 Sc (1 at 2.74 and 2 at 2.94 Å) and 4 Zr at 2.74 Å", "Si2": "2 Si at 2.45 Å (99° apart), 4 Sc at 2.75 Å and 3 Zr (1 at 2.78 and 2 at 2.91 Å)"}, "shortest_distances_of_other_pairs_Å": {"Sc–Sc": 3.72}, "lowest_mixture_of_other_formulas": [{"formula": "ScSi", "space_group": "Cmcm", "share_of_atoms": 0.5, "formation_energy_eV_per_atom": -0.87, "structure_is_from": "the Materials Project"}, {"formula": "ZrSi", "space_group": "Cmcm", "share_of_atoms": 0.5, "formation_energy_eV_per_atom": -0.98, "structure_is_from": "the Materials Project"}], "energy_above_that_mixture_meV_per_atom": 11}, "notes_on_the_results": {"notes": ["The relaxed crystal is itself among the listed phases, one from OQMD.", "No lower state came from starting with parallel or opposed spins."]}, "run_times": {"relaxation_and_ground_state": ["The learned potential PET-MAD, first guess at the structure, which DFT may not use (4 atoms): 11 s on 4 vCPUs (AMD EPYC).", "r²SCAN single point, 11 runs: from 5 s (4 atoms, 540 k-points, light settings) to 27 s (8 atoms, 240 k-points, spin-polarised, light settings) on 4 vCPUs (AMD EPYC), summing to 2.2 min.", "r²SCAN single point (8 atoms, 270 k-points, spin-polarised, light settings): 9 s on 16 vCPUs (AMD EPYC).", "r²SCAN relaxation (4 atoms, 576 k-points, 5 steps): 14 s on 4 vCPUs (AMD EPYC).", "r²SCAN relaxation (4 atoms, 2,940 k-points, 5 steps): 18 s on 16 vCPUs (AMD EPYC).", "r²SCAN single point with band energies (4 atoms, 560 k-points, bands at 491 k-points): 14 s on 4 vCPUs (AMD EPYC).", "Together these used 18 vCPU-minutes."]}}